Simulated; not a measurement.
{"formula": "K2LiCoCl6", "space_group": "P-3m1", "property": "orbital make-up of the electronic states", "method": {"name": "r²SCAN+U+rVV10 (U = 2.3 eV on Co), with Löwdin's projections of the states", "program": "our DFT code", "known_error": "In our tests on eleven compounds of Cr to Ni, VASP's U, which acts on other orbitals than our DFT code's, gave the d states 1 to 9 points more of the valence edge, in one made the lowest empty state another band's, and moved the d states' centre up by up to 0.4 eV and the anion's p down by up to 0.6 in the five where those were compared, while another choice of orbitals often changes a share by 10 to 60% of itself."}, "notes": ["Our DFT code projects the states on free atoms' orbitals, made orthogonal by Löwdin's method, and our own script averages over energy, so counts and shares are approximate.", "A shell's centre is the mean energy of the middle 80% of its filled states, over all its element's atoms, and its marks are the means around their 10% and 90% points. Its count includes its share of the bonds, so a formally empty shell has one too.", "Energies are from the valence-band top, and states are counted down to −12 eV, or −17 for K 3p and Cl 3p. A shell may have gaps between its marks, so its centre is a mean and needn't be a level. Weight in a distant band can pull a mark far out, and the centre too.", "The U lowers the filled states of the shell that it acts on and raises the empty ones, so these figures depend on its size.", "The shares of the highest filled and the lowest empty state are means over any states that are degenerate with them. Those within 0.3 eV can differ, since a flatter band nearby can outweigh that state.", "The rest of the states lies in shells that aren't named, such as most elements' outer s, or in no orbital, as between the atoms. Most metals' empty p shells aren't projected on, so their neighbours' counts and shares take in part of that weight.", "The remaining notes are on the crystal's structure and ground state.", "In a compound of low-spin Fe, Co or Ni without moments, the gap in r²SCAN+U+rVV10 can be too wide as well as too narrow."], "values": {"filled_shells": {"K 3p": {"electrons_per_atom": 6.0, "centre_eV": -11.68, "lower_mark_eV": -11.7, "upper_mark_eV": -11.6}, "Co 3d": {"electrons_per_atom": 7.4, "centre_eV": -2.07, "lower_mark_eV": -3.5, "upper_mark_eV": -0.6}, "Cl 3p": {"electrons_per_atom": 5.6, "centre_eV": -1.73, "lower_mark_eV": -3.5, "upper_mark_eV": -0.4}}, "shares_within_0.3_eV_of_the_valence_band_top_percent": {"Cl 3p": 97, "Co 3d": 2}, "shares_within_0.3_eV_of_the_conduction_band_bottom_percent": {"Co 3d": 62, "Cl 3p": 33, "the rest": 5}, "shares_of_the_highest_filled_state_percent": {"Cl 3p": 100}, "shares_of_the_lowest_empty_state_percent": {"Co 3d": 64, "Cl 3p": 30, "the rest": 6}}, "structure": {"cell": {"a": 6.694, "c": 5.875}, "sites": [["K", "2d", "1/3", "2/3", 0.2834], ["Li", "1a", 0, 0, 0], ["Co", "1b", 0, 0, 0.5], ["Cl", "6i", 0.1592, 0.8408, 0.7242]], "relaxed_in": "r²SCAN+U+rVV10 (U = 2.3 eV on Co)", "starting_structure": "a calculated one, made by putting other elements into a structure from the Materials Project or the Crystallography Open Database and relaxing it with the learned potential PET-OMat"}, "ground_state": {"method": "r²SCAN+U+rVV10", "program": "our DFT code", "energy_above_hull_meV_per_atom": 38, "magnetic_order": "none"}, "notes_on_the_results": {"notes": ["The highest energy at which K 3p holds most of the states is −11.59 eV, and the next band begins 7.00 eV above that."]}, "run_times": {"this_property": ["Our DFT code, r²SCAN+U+rVV10 single point with density of states (10 atoms, 5×5×5 k-mesh, 10×10×10 k-mesh for the density of states): 17 s on 16 vCPUs (Intel Xeon)."]}}